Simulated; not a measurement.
{"film": "amorphous In–Ga–Zn oxide (In:Ga:Zn = 3:1:1)", "defect": "an oxygen vacancy", "method": "Plane-wave PAW DFT in VASP 6.6.1, with the potentials In_d, Ga_d_GW, Zn, O and H, at 450 eV, in a periodic amorphous cell of about 72 metal atoms, made self-consistent at the one k-point (¼, ¼, ¼). Each run begins with a rough one in PBEsol, which in a charged cell gives a BRMIX warning, as it starts from neutral atoms. Every run is a single point at a structure that r²SCAN relaxed in our DFT code, in a cell that a learned potential had quenched. A defect's structure is a minimum from a search about one site. It needn't be the lowest there, nor its charge the stable one. The cell has one defect for about 100 O, and a uniform background cancels any charge. Its O are matched to the perfect film's by the least movement, which also names any vacant site, and a distance from the defect is from the nearest of that site and its H. r²SCAN and LAK are meta-GGAs, and HSE06 is a screened hybrid. A shift is a core electron's binding energy, as XPS sees it, less its element's mean in the perfect cell. An initial-state shift has no hole, and is that of the depth of r²SCAN's 1s level, for the metals too. A shift with the hole comes from the cost in total energy of taking an electron from one atom's O 1s, In 3d, Ga 2p or Zn 2p shell and out of the cell, while the valence electrons relax, without spin, and the atoms and the other core electrons are held. That cost less the 1s level's depth is set against its mean over eight O, or two atoms of that metal, drawn at random from the perfect cell, and the difference is added to the initial-state shift. A defect's cell is aligned with the perfect one on the levels of the half of the atoms that lie furthest from the defect. The atoms described are any hydroxyl's O, the nearest metal to any H on metal and, where electrons are trapped, the nearby metal or pair of metals whose spheres gain most s electrons in r²SCAN. Beside an H, those must also match the metals that hold the electrons in our DFT code. If that leaves no O or no metal, the most changed one is added, which is that within 4 Å whose 1s level the defect moves most, up or down. In, Ga and Zn count as bonded to O within 2.65, 2.35 and 2.5 Å, and to H within 2.45, 2.2 and 2.25, and H to O within 1.3.", "film's_making": "The film is modelled by 8 cubic, periodic and stoichiometric cells of 168 atoms, with no surface and no hydrogen of their own. A learned potential cooled each from a melt, at 10 K/ps from 1,900 to 700 K, at no pressure. r²SCAN relaxed the cells to zero pressure, though a cube keeps a shear stress of about 1 GPa, and aged them: it put a vacancy (neutral, and +2) or a proton at each O, or a hydride beside each metal atom, relaxed, undid that and relaxed again, and kept any form that was over 0.04 eV lower with no O–O or metal–metal bond. A wider search can still find lower ones. A sputtered or ALD film isn't made so, and its structure may differ.", "known_errors": "An initial-state shift can have the wrong sign beside a defect: in our first 450 or so defects, r²SCAN's hole added 0.4 to 1.0 eV at a hydroxyl, and took 0.3 to 1.0 eV from a metal with trapped electrons, 0.2 ± 0.1 from a hydride's metal and 0.1 ± 0.2 from an O beside a vacancy. Beside a charged defect that was alone, with no free carriers, the shifts would be roughly 0.2 eV higher for each positive charge and lower for each negative one, which can be 100% of them, and that isn't added. The few drawn atoms leave the zero of the shifts with a hole unsure by about 0.04 eV, or 8% of a shift of 0.5 eV. In five defects' cells, a cutoff of 600 eV or four k-points moved r²SCAN's shifts by at most 0.01 eV, or 2% of their mean size. Between gases, such shifts were within about 5% of those of PySCF with all electrons, though each metal had only two or three gases. No larger cell was tried, and no second code has repeated a film.", "lab_check": "Against hydroxyls' measured O 1s shifts in eight crystalline hydroxides and oxyhydroxides, r²SCAN's were 14% (0.16 eV) off on average, mostly too small, which passes our bar of 25%. LAK's and HSE06's were 12% off. In amorphous InGaZnO₄, ZnGa₂O₄ and ZnAl₂O₄, seven separations of O 1s from a metal's line, less the same in that metal's own oxide, were 92% (0.23 eV) off in r²SCAN, which misses that bar, though the sources themselves scatter by 0.1 to 0.3 eV. The shifts of metal–metal bonds in GaSe and InSe had the right sign and were 33% too small, but are too few for a test. No shift at a vacancy or a hydride was checked.", "series": "XPS shifts: oxygen vacancies in amorphous In–Ga–Zn oxide (In:Ga:Zn = 3:1:1)", "cell": {"name": "cell 8, site 123", "atoms_with_no_defect": "In42 Ga14 Zn14 O98", "side_Å": 12.97, "film's_density_g/cm³": 6.27}, "charge": "+2", "metals_about_the_vacant_site_in_the_perfect_film": "In4", "atoms_within_4_Å_of_the_defect_or_described_below,_by_their_numbers_in_this_cell,_xyz_in_Å": "the vacant site: 0.00 0.00 0.00; O 127: 0.43 -0.87 1.10; In 26: 1.31 1.80 -0.06; In 2: -0.69 0.24 -2.39; In 13: 0.56 -2.58 -0.20; O 119: -0.13 -1.72 -2.02; In 11: -1.42 -1.11 2.04; O 128: -2.65 -0.97 0.46; O 130: 2.08 0.96 -1.74; O 92: 0.07 2.57 1.31; In 25: 2.18 -0.40 2.12; O 136: 2.49 -1.89 -0.45; O 86: 2.92 1.15 1.01; Ga 53: 3.08 -0.61 -1.61; O 153: -2.68 0.75 -2.18; O 151: -0.31 2.24 -2.82; O 78: -1.64 0.55 3.28; In 28: -1.84 2.45 2.12; O 124: -1.30 -3.52 0.29; Ga 52: -2.88 -2.65 -0.17", "about_this_form": ["A wider search in r²SCAN has since found a lower form at this site and charge."], "atoms": [{"line": "O 1s of atom 130", "is": "the most changed O within 4 Å", "neighbours_(and_how_many_O_each_metal_has)": "Ga at 1.86 Å (4 O), In at 2.03 Å (4 O), Zn at 2.07 Å (4 O)", "from_the_defect_Å": 2.88, "in_the_perfect_film": "Ga at 1.83 Å (4 O), Zn at 1.95 Å (4 O), In at 2.08 Å (5 O)", "moved_from_there_Å": 0.29, "initial-state_shift_in_r²SCAN_eV": 0.77, "of_which_the_change_from_the_perfect_film_eV": 0.74, "shift_with_the_hole_eV": {"r²SCAN": 0.73, "LAK": 0.75, "HSE06": 0.78}}, {"line": "In 3d of atom 26", "is": "the most changed metal within 4 Å", "neighbours": "O at 2.00, 2.03, 2.04 and 2.16 Å; nearest metal Ga at 3.07 Å", "from_the_defect_Å": 2.23, "in_the_perfect_film": "O at 2.05, 2.07, 2.08, 2.13 and 2.24 Å; nearest metal Ga at 3.09 Å", "moved_from_there_Å": 0.18, "initial-state_shift_in_r²SCAN_eV": 0.69, "of_which_the_change_from_the_perfect_film_eV": 0.8, "shift_with_the_hole_eV": {"r²SCAN": 0.65, "LAK": 0.64, "HSE06": 0.72}}], "other_atoms_within_4_Å": {"columns": "the atom (and its neighbours), its distance from the defect in Å, its initial-state shift in r²SCAN, and the change in that from the perfect film, in eV", "rows": ["O 127 (In3, was In4) 1.47 0.57 -0.31", "In 2 (4 O, was 5 O) 2.50 0.91 0.41", "In 13 (5 O, was 6 O) 2.65 0.28 0.04", "O 119 (In3Zn) 2.66 0.94 0.42", "In 11 (4 O, was 5 O) 2.72 0.02 0.03", "O 128 (InGa) 2.86 -0.50 0.27", "O 92 (In2Ga) 2.89 0.38 0.47", "In 25 (4 O, was 5 O) 3.07 0.19 -0.07", "O 136 (In2Ga, was In3Ga) 3.16 0.21 -0.32", "O 86 (In3) 3.30 0.06 0.21", "Ga 53 (4 O) 3.53 0.10 0.08", "O 153 (In4) 3.53 0.18 0.19", "O 151 (In4) 3.61 0.23 0.22", "O 78 (In3Zn) 3.71 0.72 0.15", "In 28 (5 O) 3.73 0.07 0.17", "O 124 (InGa2) 3.76 0.30 0.06", "Ga 52 (4 O) 3.92 -0.33 0.05"]}, "initial-state_shifts_in_r²SCAN_of_the_cell's_97_O": {"mean_change_from_the_perfect_film_of_the_11_within_4_Å_eV": 0.19, "greatest_eV": {"here": 1.1, "at_the_same_sites_in_the_perfect_film": 0.95}, "number_over_+0.8_eV": {"here": 3, "at_the_same_sites_in_the_perfect_film": 2}}, "rough_addition_to_the_shifts_beside_the_defect_if_it_were_alone,_with_no_background_or_free_carriers,_as_a_point_charge_in_the_film's_calculated_static_permittivity_eV": 0.37, "mean_seconds_for_one_hole_on_16_vCPUs,_with_the_last_two_starting_from_r²SCAN's_orbitals": {"the start in PBEsol": 237, "r²SCAN": 397, "LAK": 500, "HSE06": 2771}, "run_times": ["r²SCAN ground state, with core levels and field gradients, in VASP, 2 runs (167 to 168 atoms): 690 to 752 s each on 16 vCPUs (AMD EPYC).", "single points with a core hole in r²SCAN, then LAK, then HSE06, in VASP, 2 runs (167 atoms): 3,818 to 3,995 s each on 16 vCPUs (AMD EPYC).", "LAK ground state, with core levels and field gradients, in VASP (167 atoms): 587 s on 16 vCPUs (AMD EPYC).", "HSE06 ground state, with core levels and field gradients, in VASP (167 atoms): 2,591 s on 16 vCPUs (Intel Xeon)."]}